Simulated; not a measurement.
{"formula": "CdZnTeSe", "space_group": "I2_12_12_1", "property": "spin–orbit splittings at the band edges", "method": {"name": "r²SCAN with spin–orbit coupling", "program": "dft", "known_error": "In our tests on 11 semiconductors with no atom heavier than tellurium, r²SCAN's split-off energies were typically 5% under the measured ones (in Carrier and Wei, arXiv:cond-mat/0403409), while its gaps are usually too narrow, and its spin splittings have had only one test against measurement (Sakano et al., arXiv:1205.3005)."}, "notes": ["The bands, and so the gap, were made self-consistent with spin–orbit coupling, with no atom moved.", "The remaining notes are on the crystal's structure and ground state.", "Without spin–orbit coupling, a narrow gap in r²SCAN+rVV10 of a compound of Sb, Te, Hg or Tl can be too wide as well as too narrow.", "With spin–orbit coupling a gap in r²SCAN+rVV10 is usually too narrow, so it needn't be nearer the real one than the gap without."], "values": {"r²SCAN_gap_without_the_coupling_eV": 1.2, "r²SCAN_gap_with_the_coupling_eV": 0.99, "valence_top_at": "Γ", "conduction_bottom_at": "Γ", "valence_split_off_energy_eV": 0.64, "valence_spin_splitting_meV": 0, "valence_spin_splitting_coefficient_α_eV_Å": "under 0.05", "conduction_spin_splitting_meV": 0, "conduction_spin_splitting_coefficient_α_eV_Å": "under 0.05"}, "structure": {"cell": {"a": 6.113, "b": 6.133, "c": 11.994}, "sites": [["Cd", "4c", 0, 0.25, 0.1165], ["Zn", "4c", 0, 0.25, 0.6147], ["Te", "4a", 0.2758, 0, 0.25], ["Se", "4b", 0.25, 0.527, 0]], "relaxed_in": "r²SCAN+rVV10", "starting_structure": "a calculated one from the Open Quantum Materials Database"}, "ground_state": {"method": "r²SCAN+rVV10", "program": "dft", "energy_above_hull_meV_per_atom": 44, "magnetic_order": "none"}, "notes_on_the_results": {"notes": ["Without the coupling, the valence edge at Γ has three levels within 78 meV. With it, the second pair of levels there lies 75 meV lower than the first, and the third 678 meV lower. That fits one threefold level which the crystal field has split, with a split-off energy of 638 meV, though the levels' orbitals weren't examined.", "Without the coupling, the conduction edge isn't a threefold level that lies clear of the other bands, so it gets no split-off energy.", "Spins at the valence edge: the band's two branches lie within 1 meV of each other. Near Γ they have no splitting that is linear in k, or one with a coefficient under 0.05 eV Å. The fit gives about 0.009, which is too small to be resolved here.", "Spins at the conduction edge: the band's two branches lie within 1 meV of each other. Near Γ they have no splitting that is linear in k, or one with a coefficient under 0.05 eV Å. The fit gives about 0.017, which is too small to be resolved here."]}, "run_times": {"this_property": ["r²SCAN single point, 2 runs (8 atoms): 9 s (48 k-points) and 22 s (200 k-points) on 4 vCPUs (AMD EPYC).", "r²SCAN single point with band energies, 2 runs (8 atoms, 48 k-points): 11 s (bands at 4 k-points) and 27 s (bands at 76 k-points) on 4 vCPUs (AMD EPYC).", "r²SCAN+SOC single point with band energies (8 atoms, 48 k-points, with a search for the band edges over many further k-points): 49 s on 16 vCPUs (AMD EPYC).", "Together these used 18 vCPU-minutes."]}}